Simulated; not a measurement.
{"material": "amorphous SiO₂/largely crystalline HfO₂ with an oxide layer of 50% Sn and 50% Zr", "family": "dipole layers between amorphous silica and largely crystalline hafnia", "design": {"dopant": "Zr", "codopant": "Sn", "share": 50}, "added_cations_1e14_per_cm2": {"Sn": 3.63, "Zr": 3.63}, "method": "Learned potentials made this structure. NEP89 quenched the two films, and PET-MAD relaxed them, and then, with every mass set to 25 u, melted the middle of the stack at 5000 K, held it at 3200 K for 4.5 ps, cooled it to 1400 K in 9 ps and then to 100 K, and relaxed it. r²SCAN at 500 eV (PAW, Γ point, dipole correction) then relaxed it for up to 12 steps, towards 0.12 eV/Å. Atoms tagged 0 stayed where the potentials put them, and those tagged 2 moved as one body. The undoped stacks' and crystalline oxides' values were calculated beforehand in the DFT code, with the same PAW files. A threshold shift is the vacuum step of a blank, which is the same stack with a layer of HfO₂, less this stack's.", "check_against_measurements": "This method missed its check: for six elements, differences between mean shifts were 0.32 V off, where 0.25 was allowed and predicting no change gives 0.44. That supports a large change's direction, and not its size. The other quantities are unchecked. No measured shift was compared for Sn. No measured shift was compared for Zr.", "limits": "There is no silicon channel, gate metal or fixed charge, and the layer was put at the interface by hand. The potentials have no explicit long-range electrostatics. PET-MAD's energies favour large dipoles more than r²SCAN's do, so it probably exaggerates differences between layers. The slab's free faces can set its gap. The melt's height is fixed by an assumed volume for each oxide, which the added thickness mostly repeats.", "note": "This is one small glass. Its step scatters from glass to glass by 0.6 to 1.2 V, depending on the layer, so only the mean of many is a prediction. A state's shares are as the DFT code divides it among the atoms, and another division would give other shares.", "zero_of_the_shifts": "The blank only adds HfO₂ to HfO₂, which should shift nothing, yet its vacuum step lies 0.26 ± 0.05 V from that of the stack with no layer, for an unknown cause. So the zero of these shifts is unsure by about that much, and those from the blank were mostly more negative than the measured ones. This layer's mean shift is negative from the blank and positive from the stack with no layer, so the calculation doesn't show which way it moves a threshold.", "threshold_shift_of_all_cells_V": {"mean": -0.092, "standard_error": 0.066, "cells": 121, "mean_from_the_stack_with_no_layer": 0.193}, "r2SCAN": {"vacuum_step_hafnia_less_silica_eV": -0.803, "slab_gap_eV": 3.026, "highest_filled_state_shares": {"Si": 0.0, "O": 0.93, "Hf": 0.07, "Sn": 0.0, "Zr": 0.0}, "lowest_empty_state_shares": {"Si": 0.03, "O": 0.58, "Hf": 0.05, "Sn": 0.26, "Zr": 0.08}, "threshold_shift_V": -0.601, "largest_force_left_eV_per_angstrom": 0.092, "dopants": {"Sn": {"effective_coordination_number": 5.45, "oxygen_bond_angstrom": 2.058, "share_of_its_oxygens_on_Si": 0.25, "share_of_its_oxygens_on_Hf": 0.7}, "Zr": {"effective_coordination_number": 5.02, "oxygen_bond_angstrom": 2.075, "share_of_its_oxygens_on_Si": 0.16, "share_of_its_oxygens_on_Hf": 0.74}}, "Si_O_Si_bridges": 43, "oxygens_on_one_Si": 9, "O_O_bonds": 0}, "structure_from_the_learned_potentials": {"cell_angstrom": [10.5, 10.5, 29.0], "elements": "Si O Si O O Si Si O Si O O O O Si O Si O O O O Si O Si O O Si Si Si O O O O Si O O Si O O O Si O O O Si O Si O O O O O O O Si Si O O O O O O O Si Si Si O Si O O Si O O O Hf O O O Hf Hf O Hf O O O O O O O O O O Hf O O O Hf O O O Hf O O O O O Hf O O O Hf O Hf O Hf Hf O Hf O O O O O Hf Hf O Hf Hf O O O Hf O Hf Hf O O Hf O O O Hf O Hf Hf O Sn Zr Sn O O O O Zr O O O O Sn O O Sn O Zr O O O Zr O", "tags": "000011000110111111111010000111101010110101001101010011001110000000001100122111212212122122211111112122112221221221221211122211112212211221222111111111111111111111111111", "positions_angstrom": [[4.75, 7.036, 8.541], [2.42, 5.132, 5.795], [0.911, 1.338, 6.06], [9.968, 1.146, 5.291], [6.079, 2.717, 11.663], [8.023, 6.38, 8.887], [4.015, 5.354, 6.173], [6.361, 6.863, 8.751], [9.177, 10.267, 5.724], [0.356, 10.27, 12.089], [4.093, 9.42, 10.562], [8.077, 5.046, 7.894], [2.307, 5.295, 13.142], [3.716, 0.461, 10.559], [7.865, 5.878, 10.437], [0.744, 10.41, 10.537], [2.687, 4.428, 10.53], [0.206, 2.671, 12.092], [4.455, 1.069, 9.27], [1.116, 8.964, 9.799], [1.612, 4.709, 9.319], [4.184, 5.686, 7.782], [4.093, 8.01, 11.298], [8.884, 2.545, 8.006], [4.571, 6.675, 5.384], [6.017, 2.934, 6.148], [1.333, 4.062, 6.388], [7.404, 1.926, 11.104], [7.991, 0.994, 12.333], [2.693, 6.205, 15.674], [2.133, 0.75, 10.412], [9.097, 10.41, 7.364], [9.868, 3.738, 11.214], [2.568, 8.235, 5.404], [3.628, 3.232, 12.84], [8.727, 3.839, 7.032], [9.192, 9.996, 14.462], [7.001, 1.137, 9.723], [7.56, 3.459, 5.943], [8.399, 6.102, 11.912], [10.188, 4.301, 6.395], [6.807, 0.895, 16.242], [1.618, 2.688, 5.554], [0.97, 7.788, 8.756], [1.586, 6.343, 9.046], [4.918, 2.234, 12.674], [4.386, 8.223, 7.48], [9.438, 0.728, 16.965], [6.209, 0.022, 7.4], [10.002, 0.646, 9.761], [0.701, 8.116, 7.222], [10.209, 9.089, 5.203], [0.182, 4.231, 9.905], [3.302, 4.634, 12.017], [6.171, 10.5, 5.77], [0.667, 1.459, 7.66], [9.417, 7.234, 8.826], [4.739, 5.339, 11.95], [4.011, 7.07, 9.972], [5.818, 1.536, 5.308], [7.659, 10.104, 5.194], [1.819, 3.884, 7.91], [4.148, 8.184, 5.858], [5.887, 1.155, 8.509], [1.2, 8.951, 5.918], [4.926, 4.071, 5.755], [9.696, 1.158, 8.25], [5.078, 9.391, 5.268], [8.501, 3.033, 10.732], [5.63, 6.314, 12.92], [1.77, 10.483, 5.93], [5.759, 2.565, 7.718], [6.212, 9.703, 18.072], [4.325, 2.489, 23.382], [0.325, 9.493, 21.794], [1.407, 4.125, 20.164], [3.446, 8.607, 15.529], [7.699, 0.688, 18.203], [6.991, 7.739, 22.279], [0.825, 4.424, 16.408], [4.328, 5.988, 23.381], [3.182, 0.74, 23.804], [1.53, 0.916, 20.031], [5.624, 7.738, 23.751], [6.25, 4.326, 16.391], [0.327, 5.991, 21.793], [5.576, 9.492, 21.795], [7.177, 5.87, 12.967], [0.372, 4.239, 23.748], [8.101, 2.489, 21.99], [8.104, 5.99, 21.988], [4.885, 5.847, 16.362], [6.509, 7.845, 19.964], [8.986, 7.6, 12.189], [8.856, 4.162, 16.469], [4.711, 6.063, 19.82], [6.078, 5.846, 18.314], [6.883, 0.785, 20.081], [8.432, 4.24, 23.801], [7.274, 7.682, 18.116], [5.573, 2.491, 21.795], [3.184, 7.74, 23.803], [6.328, 2.449, 18.047], [3.689, 9.31, 18.112], [0.322, 2.488, 21.791], [9.577, 2.488, 23.378], [3.181, 4.24, 23.806], [4.032, 1.044, 16.7], [5.623, 4.238, 23.751], [9.58, 9.489, 23.382], [4.185, 0.892, 19.562], [9.576, 5.988, 23.379], [0.375, 0.741, 23.751], [7.552, 4.31, 18.136], [1.74, 4.24, 22.278], [2.854, 9.49, 21.991], [9.925, 5.948, 16.397], [5.576, 5.989, 21.794], [6.056, 9.714, 14.44], [1.352, 9.784, 17.388], [3.653, 6.406, 17.981], [8.434, 0.742, 23.806], [4.327, 9.49, 23.38], [6.99, 0.74, 22.28], [0.191, 6.33, 14.499], [10.13, 2.592, 16.447], [10.047, 9.313, 16.69], [4.169, 4.146, 19.717], [2.851, 2.49, 21.993], [2.854, 5.989, 21.991], [5.32, 2.591, 19.833], [5.624, 0.741, 23.753], [1.74, 0.739, 22.276], [4.999, 9.426, 19.785], [8.871, 7.721, 15.818], [8.102, 9.49, 21.998], [1.742, 7.74, 22.277], [3.822, 3.83, 15.839], [8.433, 7.737, 23.805], [0.374, 7.741, 23.75], [6.99, 4.24, 22.277], [6.91, 4.034, 20.091], [5.358, 2.491, 16.16], [0.435, 2.604, 19.689], [0.522, 7.39, 17.332], [2.574, 0.667, 18.244], [2.11, 4.163, 14.938], [2.315, 7.397, 14.111], [4.258, 0.927, 12.022], [5.0, 6.269, 14.387], [9.084, 2.696, 18.596], [2.795, 7.871, 12.27], [10.388, 1.273, 13.411], [8.602, 6.127, 18.07], [5.902, 7.672, 16.592], [5.438, 7.754, 12.172], [8.947, 2.034, 14.653], [7.44, 0.619, 14.286], [0.922, 8.804, 14.64], [9.547, 4.989, 12.19], [9.672, 8.058, 13.936], [8.688, 9.212, 18.191], [5.133, 9.608, 16.182], [5.64, 2.015, 14.134], [3.868, 7.826, 20.236], [1.048, 2.308, 14.815], [2.483, 7.876, 17.24], [1.239, 2.165, 17.775]]}, "structure_after_r2SCAN": {"cell_angstrom": [10.5, 10.5, 29.0], "elements": "Si O Si O O Si Si O Si O O O O Si O Si O O O O Si O Si O O Si Si Si O O O O Si O O Si O O O Si O O O Si O Si O O O O O O O Si Si O O O O O O O Si Si Si O Si O O Si O O O Hf O O O Hf Hf O Hf O O O O O O O O O O Hf O O O Hf O O O Hf O O O O O Hf O O O Hf O Hf O Hf Hf O Hf O O O O O Hf Hf O Hf Hf O O O Hf O Hf Hf O O Hf O O O Hf O Hf Hf O Sn Zr Sn O O O O Zr O O O O Sn O O Sn O Zr O O O Zr O", "tags": "000011000110111111111010000111101010110101001101010011001110000000001100122111212212122122211111112122112221221221221211122211112212211221222111111111111111111111111111", "positions_angstrom": [[4.75, 7.036, 8.541], [2.42, 5.132, 5.795], [0.911, 1.338, 6.06], [9.968, 1.146, 5.291], [6.061, 2.732, 11.499], [8.028, 6.377, 8.876], [4.015, 5.354, 6.173], [6.361, 6.863, 8.751], [9.177, 10.267, 5.724], [0.294, 10.156, 12.061], [4.17, 9.454, 10.492], [8.077, 5.046, 7.894], [2.398, 5.34, 12.998], [3.713, 0.471, 10.538], [7.884, 5.827, 10.404], [0.727, 10.38, 10.526], [2.75, 4.411, 10.438], [0.245, 2.633, 11.974], [4.45, 1.118, 9.269], [1.132, 8.958, 9.789], [1.628, 4.726, 9.295], [4.184, 5.686, 7.782], [4.121, 8.059, 11.251], [8.884, 2.545, 8.006], [4.571, 6.675, 5.384], [6.017, 2.934, 6.148], [1.333, 4.062, 6.388], [7.416, 1.96, 11.0], [7.976, 1.008, 12.196], [2.758, 6.238, 15.543], [2.119, 0.719, 10.446], [9.097, 10.41, 7.364], [9.887, 3.738, 11.172], [2.568, 8.235, 5.404], [3.68, 3.277, 12.759], [8.727, 3.839, 7.032], [9.205, 10.113, 14.303], [7.043, 1.122, 9.655], [7.56, 3.459, 5.943], [8.449, 6.104, 11.858], [10.188, 4.301, 6.395], [6.868, 0.895, 16.036], [1.618, 2.688, 5.554], [0.97, 7.788, 8.756], [1.596, 6.353, 9.032], [4.949, 2.266, 12.563], [4.386, 8.223, 7.48], [9.542, 0.83, 16.842], [6.209, 0.022, 7.4], [10.0, 0.632, 9.754], [0.701, 8.116, 7.222], [10.209, 9.089, 5.203], [0.196, 4.286, 9.887], [3.388, 4.666, 11.898], [6.171, 10.5, 5.77], [0.667, 1.459, 7.66], [9.422, 7.238, 8.824], [4.846, 5.325, 11.799], [3.982, 7.096, 9.95], [5.818, 1.536, 5.308], [7.659, 10.104, 5.194], [1.819, 3.884, 7.91], [4.148, 8.184, 5.858], [5.887, 1.155, 8.509], [1.2, 8.951, 5.918], [4.926, 4.071, 5.755], [9.696, 1.158, 8.25], [5.078, 9.391, 5.268], [8.516, 3.067, 10.661], [5.683, 6.319, 12.799], [1.77, 10.483, 5.93], [5.759, 2.565, 7.718], [6.259, 9.714, 17.854], [4.546, 2.556, 23.134], [0.546, 9.56, 21.546], [1.649, 4.237, 19.919], [3.452, 8.645, 15.394], [7.766, 0.616, 17.955], [7.212, 7.806, 22.031], [0.855, 4.529, 16.102], [4.548, 6.055, 23.133], [3.403, 0.807, 23.556], [1.713, 1.011, 19.805], [5.845, 7.805, 23.504], [6.329, 4.378, 16.179], [0.548, 6.058, 21.545], [5.796, 9.559, 21.547], [7.238, 5.924, 12.929], [0.593, 4.306, 23.5], [8.322, 2.556, 21.742], [8.324, 6.057, 21.74], [4.939, 5.862, 16.201], [6.597, 7.896, 19.723], [9.036, 7.613, 12.003], [8.896, 4.288, 16.117], [4.843, 6.084, 19.629], [6.19, 5.908, 18.095], [7.118, 0.868, 19.837], [8.652, 4.307, 23.553], [7.32, 7.728, 17.859], [5.793, 2.558, 21.547], [3.404, 7.807, 23.555], [6.538, 2.494, 17.81], [3.747, 9.353, 17.946], [0.543, 2.555, 21.543], [9.798, 2.555, 23.13], [3.402, 4.307, 23.558], [4.138, 1.067, 16.51], [5.844, 4.306, 23.503], [9.8, 9.556, 23.134], [4.373, 0.94, 19.341], [9.797, 6.055, 23.131], [0.596, 0.808, 23.503], [7.705, 4.4, 17.883], [1.961, 4.307, 22.03], [3.074, 9.558, 21.743], [9.96, 6.067, 16.081], [5.796, 6.056, 21.546], [6.063, 9.791, 14.219], [1.429, 9.83, 17.253], [3.748, 6.437, 17.832], [8.654, 0.808, 23.558], [4.548, 9.557, 23.132], [7.211, 0.807, 22.032], [0.377, 6.578, 14.171], [10.202, 2.731, 16.29], [10.176, 9.405, 16.442], [4.363, 4.157, 19.441], [3.071, 2.558, 21.745], [3.075, 6.056, 21.744], [5.528, 2.624, 19.598], [5.844, 0.808, 23.505], [1.96, 0.806, 22.028], [5.063, 9.434, 19.604], [8.958, 7.795, 15.474], [8.323, 9.557, 21.75], [1.963, 7.807, 22.029], [3.901, 3.854, 15.753], [8.654, 7.804, 23.557], [0.595, 7.808, 23.502], [7.21, 4.307, 22.029], [7.093, 4.107, 19.844], [5.46, 2.541, 16.007], [0.647, 2.751, 19.448], [0.572, 7.465, 17.062], [2.698, 0.728, 18.036], [2.25, 4.182, 14.764], [2.291, 7.466, 14.033], [4.243, 0.943, 12.003], [4.991, 6.246, 14.229], [9.394, 3.073, 18.309], [2.835, 7.986, 12.233], [10.49, 1.291, 13.37], [8.703, 6.229, 17.761], [5.96, 7.704, 16.334], [5.486, 7.763, 12.072], [9.031, 2.1, 14.492], [7.471, 0.691, 14.109], [0.962, 9.035, 14.545], [9.562, 4.965, 12.18], [9.8, 8.287, 13.638], [8.747, 9.22, 17.892], [5.169, 9.627, 15.953], [5.725, 2.095, 13.99], [3.952, 7.844, 20.044], [1.176, 2.329, 14.67], [2.544, 7.897, 17.137], [1.415, 2.267, 17.539]]}, "run_times": ["melt and quench of 2 cells with the learned potential PET-MAD, 64 runs (168 atoms): 2,034 to 7,077 s each on 4 vCPUs (AMD EPYC, Intel Xeon).", "r²SCAN relaxation, 127 runs (168 atoms): 129 to 1,223 s each on 16 vCPUs (AMD EPYC, Intel Xeon).", "HSE06 single point, 4 runs (168 atoms): 592 to 696 s each on 16 vCPUs (AMD EPYC, Intel Xeon)."]}